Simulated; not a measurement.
{"formula": "TaNb4V", "space_group": "P-3m1", "property": "orbital make-up of the electronic states", "method": {"name": "r²SCAN, with Löwdin's projections of the states", "program": "our DFT code", "known_error": "In our tests on 61 crystals, our DFT code and VASP agreed within 0.05 eV on a centre and 1 point on a share nine times in ten, but another choice of orbitals often changes a share by 10 to 60% of itself, and typically moves a centre by 0.1 eV, or by 0.3 for an early metal's d and 0.7 for a metal's p."}, "notes": ["Our DFT code projects the states on free atoms' orbitals, made orthogonal by Löwdin's method, and our own script averages over energy, so counts and shares are approximate.", "A shell's centre is the mean energy of the middle 80% of its filled states, over all its element's atoms, and its marks are the means around their 10% and 90% points. Its count includes its share of the bonds, so a formally empty shell has one too.", "Energies are from the Fermi level, and states are counted down to −17 eV. A shell may have gaps between its marks, so its centre is a mean and needn't be a level. Weight in a distant band can pull a mark far out, and the centre too.", "Densities of states are of both spins, and are converged to about 5%, except beside narrow peaks and in dips. Those at the Fermi level are averaged over about 0.1 eV, so beside a steep edge they take in its tail.", "The rest of the states lies in shells that aren't named, such as most elements' outer s, or in no orbital, as between the atoms. Most metals' empty p shells aren't projected on, so their neighbours' counts and shares take in part of that weight.", "These states are calculated without spin–orbit coupling, which would split Ta 5d.", "The remaining notes are on the crystal's structure and ground state.", "r²SCAN can give a metal moments that are too large, or that the real one lacks, and can choose the wrong order."], "values": {"filled_shells": {"Ta 5d": {"electrons_per_atom": 3.9, "centre_eV": -1.78, "lower_mark_eV": -3.3, "upper_mark_eV": -0.4}, "Nb 4d": {"electrons_per_atom": 4.3, "centre_eV": -1.75, "lower_mark_eV": -3.5, "upper_mark_eV": -0.4}, "V 3d": {"electrons_per_atom": 3.7, "centre_eV": -1.48, "lower_mark_eV": -3.0, "upper_mark_eV": -0.4}}, "states_at_the_fermi_level_per_eV_per_atom": 1.02, "mean_states_per_eV_per_atom_in_ranges_from_the_fermi_level": {"−1.5 to 0 eV": 1.43, "−0.3 to 0 eV": 1.08, "0 to 0.3 eV": 1.09, "0 to 1.5 eV": 0.7}, "shares_at_the_fermi_level_percent": {"Nb 4d": 58, "V 3d": 15, "Ta 5d": 12, "the rest": 15}, "states_at_the_fermi_level_per_eV_per_atom_of_its_element": {"Ta 5d": 0.71, "Nb 4d": 0.89, "V 3d": 0.94}}, "structure": {"cell": {"a": 4.621, "c": 5.672}, "sites": [["Ta", "1a", 0, 0, 0], ["Nb", "2d", "1/3", "2/3", 0.1769], ["Nb", "2d", "1/3", "2/3", 0.6718], ["V", "1b", 0, 0, 0.5]], "relaxed_in": "r²SCAN", "starting_structure": "a calculated one from the Alexandria database"}, "ground_state": {"method": "r²SCAN", "program": "our DFT code", "energy_above_hull_meV_per_atom": 53, "magnetic_order": "ferromagnetic"}, "notes_on_the_results": {"notes": ["Within 1.5 eV of the Fermi level the density of states, per eV and atom and averaged over about 0.1 eV, is highest (1.78) at the lower end of that range. Within 1.5 eV of the Fermi level it is lowest (0.38) at +1.25 eV."]}, "run_times": {"this_property": ["Our DFT code, r²SCAN single point with density of states (6 atoms, 486 k-points, 3,072-point k-mesh for the density of states, spin-polarised): 29 s on 16 vCPUs (Intel Xeon)."]}}